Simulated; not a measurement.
{"formula": "GdCu3Fe4O12", "space_group": "Im-3", "property": "relaxed structure and formation energy", "method": {"name": "r²SCAN+U (U = 2.5 eV on Fe)", "program": "dft", "known_error": "On oxides and halides with a U in our tests, it missed measured formation enthalpies by 0.03 eV per atom and volumes by 1% on average. Its competing phases and elements may have used any of our builds. Put on one zero, their energies agreed within 0.13 meV per atom in nine of ten, but about one magnetic run in fifty ended in another state."}, "notes": ["A learned potential took the relaxation's first steps, and DFT finished it. No distortion of lower symmetry was looked for, except any that an order of spins or orbitals brings, so the crystal may be unstable against one.", "The hull is built from a list of measured and predicted phases of these elements, in the same method. Most of those were relaxed by a learned potential and then loosely by DFT, which in a few left the potential's cell as it was.", "The energies of the metals with a U, and of O₂, F₂ and Cl₂, each have a shift that is fitted to measured formation enthalpies.", "The measured crystal that matches it was made under high pressure, and may be only metastable at normal pressure.", "Our list of phases has no other structure of this formula, so none was compared.", "r²SCAN binds monovalent Cu in oxides too weakly against divalent Cu and the metal, by about 0.1 eV for each Cu atom in our test against measurement. So it makes Cu₂O unstable against CuO and Cu, though the real one is stable.", "Its gap is called direct or indirect in the zone of the magnetic cell, which is twice as large as the crystal's primitive cell and folds its bands.", "In our tests on oxides, the gap in r²SCAN with a U missed measured ones by 0.5 eV on average, and was about as often too wide as too narrow.", "r²SCAN+U can choose the wrong magnetic order, or give one to a crystal that really has none."], "values": {"formation_energy_eV_per_atom": -1.608, "energy_above_hull_meV_per_atom": 13, "band_gap_eV": 1.0, "gap_is_direct": true, "least_direct_gap_eV": 1.0, "density_g_per_cm3": 6.31, "volume_Å3_per_atom": 10.04, "magnetic_order": "antiferromagnetic", "kind_of_order_is_decided_in_this_method": true, "net_moment_μB_per_formula_unit": 0.0, "dimensions_of_bonding": 3, "is_polar": false, "nearest_neighbours_Å": {"Cu–O": 1.86, "Fe–O": 2.0, "Gd–O": 2.59}, "neighbours": {"Gd": "12 O at 2.59 Å [GdO₁₂ icosahedron]", "Cu": "4 O at 1.86 Å [CuO₄ square, angles 82 to 98°]", "Fe": "6 O at 2.00 Å [FeO₆ octahedron]", "O": "1 Cu at 1.86 Å, 2 Fe at 2.00 Å and 1 Gd at 2.59 Å"}, "shortest_distances_of_other_pairs_Å": {"Gd–Fe": 3.2, "Cu–Fe": 3.2, "Gd–Cu": 3.69, "Cu–Cu": 3.69, "Fe–Fe": 3.69}, "lowest_mixture_of_other_formulas": [{"formula": "Fe2O3", "space_group": "R-3c", "share_of_atoms": 0.5, "formation_energy_eV_per_atom": -1.703, "structure_is_from": "the Materials Project"}, {"formula": "GdCu2O4", "space_group": "C2/c", "share_of_atoms": 0.35, "formation_energy_eV_per_atom": -1.949, "structure_is_from": "the Materials Project"}, {"formula": "Cu3O4", "space_group": "P2_1/c", "share_of_atoms": 0.117, "formation_energy_eV_per_atom": -0.753, "structure_is_by_analogy": true}, {"formula": "O2", "share_of_atoms": 0.033}], "energy_above_that_mixture_meV_per_atom": 13}, "measured": ["Measured at 300 K: a = 7.332 Å (Yamada et al., Inorganic Chemistry, 2013; COD 4336927). That crystal was made under high pressure. The relaxed volume is 1.9% larger. In the measured cell, the relaxed fractional coordinates put every atom within 0.09 Å of its measured place. One Cu atom's 4 nearest O in the measured crystal lie at a mean of 1.94 Å, and in the relaxed one the same atoms lie at a mean of 1.86 Å. Either the calculation or the measurement may be at fault, since published coordinates are often much less sure than the cell.", "Measured: volume 9.85 Å³/atom (300 K, diffraction).", "Measured: volume 10.01 Å³/atom (100 K, diffraction)."], "structure": {"cell": {"a": 7.379}, "sites": [["Gd", "2a", 0, 0, 0], ["Cu", "6b", 0, 0.5, 0.5], ["Fe", "8c", 0.25, 0.25, 0.25], ["O", "24g", 0, 0.1654, 0.3096]], "relaxed_in": "r²SCAN+U (U = 2.5 eV on Fe)", "before_relaxation": {"source": "a measured one from the Crystallography Open Database", "space_group": "Im-3", "cell": {"a": 7.332}, "sites": [["Gd", "2a", 0, 0, 0], ["Cu", "6b", 0, 0.5, 0.5], ["Fe", "8c", 0.25, 0.25, 0.25], ["O", "24g", 0, 0.1753, 0.3023]]}}, "notes_on_the_results": {"notes": ["Through its 12 O, Gd shares faces with 8 Fe, and edges with 6 Cu. Through its 4 O, Cu shares edges with 2 Gd, and corners with 8 Fe. Through its 6 O, Fe shares faces with 2 Gd, and corners with 6 Cu and 6 Fe (Fe–O–Fe 135°).", "The formation energy is relative to ferromagnetic hcp Gd, fcc Cu, Fe's fitted energy and O₂'s fitted energy.", "Occupations of the d shells' natural orbitals, out of 1 for each spin, with U = 2.5 eV on Fe: Fe, majority 1.00, 0.99 × 2, 0.98 × 2 and minority 0.27 × 2, 0.11, 0.09 × 2."]}, "run_times": {"relaxation_and_ground_state": ["r²SCAN+U single point, 8 runs (20 atoms, spin-polarised): from 14 s (4×4×4 k-mesh) to 23 s (6×6×6 k-mesh, light settings) on 4 vCPUs (AMD EPYC), summing to 2.1 min.", "r²SCAN+U single point, 8 runs (spin-polarised): from 12 s (20 atoms, 5×5×5 k-mesh, light settings) to 40 s (40 atoms, 108 k-points, light settings) on 16 vCPUs (AMD EPYC), summing to 3.5 min.", "r²SCAN+U search for the lowest filling of the orbitals (20 atoms, 3×3×3 k-mesh, spin-polarised, light settings): 51 s on 4 vCPUs (AMD EPYC).", "r²SCAN+U relaxation, 2 runs (spin-polarised, 6 steps): 18 s (20 atoms, 6×6×6 k-mesh) and 40 s (40 atoms, 5×5×5 k-mesh) on 16 vCPUs (AMD EPYC).", "r²SCAN+U single point with band energies, 2 runs (40 atoms, 5×5×5 k-mesh, spin-polarised): 30 s (bands at 9 k-points) and 39 s (bands at 17 k-points) on 16 vCPUs (AMD EPYC).", "Together these used 1.7 vCPU-hours."]}}